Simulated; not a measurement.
{"formula": "SbP5O14", "space_group": "Pnma", "property": "point defect", "of": {"defect": "interstitial Li"}, "method": {"name": "r²SCAN supercell at one k-point, searched from several starting structures in PBEsol, corrected for its size, and set against HSE06's band edges", "program": "VASP 6.6.1, with our DFT code for the band edges and the permittivity, and pydefect 0.10.1 for the correction"}, "notes": ["Charges from +1 to −1 were calculated, in a supercell of 80 atoms whose images lie 8.7 Å apart. There, at one mean-value k-point, away from Γ, VASP relaxed seven defect structures with PBEsol, and then, with r²SCAN, the best at each charge that the defect held. A relaxation stops, often at its first step in the second functional, once it is predicted to gain under 4 meV more in the first or 8 meV in the second, and that gain is counted. One that runs out of steps may have up to 50 meV left. The size correction (after Kumagai and Oba) uses a static permittivity of 11 to 21 by axis.", "Only its likeliest places were calculated, so a lower one may have been missed. Only the nearest neighbours are listed, so longer bonds may be left out. HSE06 often makes so wide a gap too narrow, by a few tenths of an eV or, in the widest, by over 2 eV, so levels may lie further from one edge or both than is given, and one just inside the true gap may be missed. The edges' error also passes into the formation energies of charged states, and of those with a shallow or localised carrier.", "The remaining notes are on the crystal's structure and ground state.", "The gap in r²SCAN is typically 20 to 30% too narrow, by our tests.", "With spin–orbit coupling a gap in r²SCAN is usually too narrow, so it needn't be nearer the real one than the gap without."], "caution": "Some of these results are doubtful; see the notes after them.", "structure": {"cell": {"a": 8.739, "b": 12.884, "c": 9.117}, "sites": [["Sb", "4c", 0.0207, 0.25, 0.083], ["P", "4c", 0.435, 0.25, 0.0056], ["P", "8d", 0.0029, 0.582, 0.2999], ["P", "8d", 0.248, 0.5652, 0.7721], ["O", "4c", 0.2768, 0.25, 0.9492], ["O", "4c", 0.4707, 0.25, 0.165], ["O", "8d", 0.0059, 0.6305, 0.156], ["O", "8d", 0.0296, 0.1536, 0.5641], ["O", "8d", 0.1248, 0.5026, 0.6755], ["O", "8d", 0.1511, 0.1161, 0.1617], ["O", "8d", 0.1559, 0.526, 0.3491], ["O", "8d", 0.1737, 0.6259, 0.8893]], "relaxed_in": "r²SCAN", "starting_structure": "a guess, made by putting other elements into another crystal's structure, and relaxing or resizing it with learned potentials"}, "values": {"host_band_gap_eV": 6.32, "stable_charges": [1, 0], "further_charges_may_be_stable": true, "transition_levels": [{"charges": "+1/0", "above_valence_band_eV": 5.05, "below_conduction_band_eV": 1.27}], "formation_energy_with_fermi_level_at_valence_band_top_eV": {"+1": -2.73, "0": 2.33}, "formation_energy_with_fermi_level_in_mid_gap_eV": 0.43, "growth_for_these_energies": {"favours_the_defect": "most", "chemical_potentials_from_elements_at_0_K_eV": {"Li": -3.56}, "in_equilibrium_with": ["elemental P", "solid P₂O₅ from the Materials Project", "solid LiSbP₄O₁₂ from the Materials Project"]}, "unpaired_electrons": {"+1": 0, "0": 1}, "capture_of_a_carrier": {"charge_before": 0, "captures": "hole", "zero_phonon_line_eV": 5.06, "relaxation_energy_eV": 1.61, "mean_phonon_energy_meV": 58, "huang_rhys_factor": null, "classical_barrier_to_nonradiative_capture_eV": 1.85, "emission_peak_if_radiative_eV": 3.45, "emission_width_at_300_K_eV": 0.8}}, "ground_state": {"method": "r²SCAN", "program": "our DFT code", "energy_above_hull_meV_per_atom": 0, "magnetic_order": "none"}, "notes_on_the_results": {"notes": ["Aligned by the mean electrostatic potential, HSE06's valence-band top lies 0.61 eV below r²SCAN's, and its conduction-band bottom 0.30 eV above r²SCAN's, whose gap is 5.41 eV with the supercell's settings. These values leave out spin–orbit coupling, which narrows the ground state's gap by 0.14 eV. Unless it is said below, a deep level stays put while those edges move, so its depth changes by that edge's shift.", "At a charge of +1, it has 5 O at 2.02 to 2.19 Å. At a charge of 0, with one unpaired electron and 76% of the atoms' spin on one Sb, it has 4 O at 1.91 to 2.11 Å. At a charge of −1, it has 3 O at 1.92 to 2.00 Å, and 2 O atoms have moved 1.4 to 1.6 Å off their sites.", "From its element at 0 K, whatever else that would form, it costs 3.56 eV less.", "At a charge of 0 the defect can capture a hole from the valence-band top, which frees 5.06 eV. The atoms then move, by 7.2 amu^½ Å in mass-weighted distance, and give 1.61 eV to phonons, so the emission peaks at 3.45 eV. Of that relaxation, 0.42 eV is the correction for the cell's size, mostly for the ions' polarisation beyond it. The motion and its forces are only those within the cell. By the forces that set off that motion, the phonons' mean energy is 58 meV, and so the Huang–Rhys factor is 28. That makes the band 0.72 eV wide at half its height in the cold, and 0.80 eV at 300 K. The two states' parabolas cross 1.8 eV up, which is the classical barrier to capture without light. Any error in HSE06's gap passes into these energies. Stiff modes rule the phonons' mean energy, and far softer ones the atoms' motion, so that Huang–Rhys factor can't be trusted. The hole is taken from its band's edge, though by this method it first traps itself in this crystal, by 1.21 eV, which would lower the zero-phonon line by as much. In our tests in GaN, this method's emission peaks were 0.15 to 0.9 eV too low.", "At a charge of −1 the defect has more electrons than its kind usually holds. The extra electrons may be trapped on the host's atoms beside it, and no run shows whether they would be lower if trapped far away.", "A charge more negative than 0 would be unusual for this defect, and isn't counted. Whether a charge more negative than 0 is stable isn't known, since that turns on an energy that this method can't give.", "These numbers aren't settled, and are only for information. With the Fermi level at the valence-band top, the formation energy came out at 7.72 eV at a charge of −1. Counted from the valence-band top, the runs put the level (0/−1) at 5.39 eV.", "O₂ is taken as no richer than at 1000 K and 1 bar, and all else is at 0 K. With the Fermi level less than 2.73 eV above the valence-band top its energy is below zero, so it would form until it had pushed the Fermi level back.", "The remaining notes are on the crystal's structure and ground state.", "The ground state's band edges weren't searched for again with spin–orbit coupling, so its gap with that may be too wide."], "on_the_method": {"known_error": "This sort of defect wasn't checked systematically, but donors' levels deeper than 0.1 eV were 0.4 eV from measured ones on average, and anion vacancies' 0.6 eV; formation energies were 0.5 eV off for Schottky and Frenkel pairs, nearly all in halides, and a like calculation of neutral oxygen vacancies was 0.8 eV off."}}, "run_times": {"this_property": ["Our DFT code, r²SCAN single point (80 atoms, 12 k-points): 10 s on 16 vCPUs (AMD EPYC).", "Our DFT code, HSE06 single point with band energies (80 atoms, 4 k-points, bands at 2 k-points): 5.6 min on 32 vCPUs (Intel Xeon).", "Our DFT code, r²SCAN single point with band energies (80 atoms, 24 k-points, bands at 4 k-points): 55 s on 16 vCPUs (Intel Xeon).", "Our DFT code, r²SCAN DFPT Γ-point phonons, permittivity and Born charges with their ground state (80 atoms, 12 k-points, further k-points of its own for the field's response): 4.3 min on 16 vCPUs (AMD EPYC).", "pydefect, finite-size charge corrections, 9 runs: 2 to 3 s each on 4 vCPUs (AMD EPYC), summing to 24 s.", "Its runs, timed or not, include those on the perfect crystal, and any on an element, but not those behind its hull of competing phases."]}}